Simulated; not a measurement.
{"formula": "Pb2SiO4", "space_group": "C2/c", "property": "electric field gradients and quadrupole couplings", "method": {"name": "r²SCAN", "program": "dft", "known_error": "In our tests on 74 crystals, 83 quadrupole couplings of various elements lay typically 10% from the measured ones, and within 25% four times in five, though small ones can be far off."}, "notes": ["The gradients are for atoms at rest. Vzz is the tensor's principal value of largest size. A coupling is the size of eQVzz/h, for the isotope's tabulated quadrupole moment Q (Stone, IAEA, INDC(NDS)-0833, 2021). A site's number counts its element's sites in the structure's order.", "Spin–orbit coupling is left out, which can move the gradients at and beside Pb. In our tests it moved some heavy elements' by next to nothing, and Bi's in Bi₂Se₃ by over half.", "We haven't compared a gradient at Pb1, Pb2, Pb3 and Pb4 with measurement, so the known error doesn't cover it.", "The remaining notes are on the crystal's structure and ground state.", "The gap in r²SCAN is typically 20 to 30% too narrow, by our tests.", "With spin–orbit coupling a gap in r²SCAN is usually too narrow, so it needn't be nearer the real one than the gap without."], "caution": "Some of these results are doubtful; see the notes after them.", "structure": {"cell": {"a": 12.248, "b": 7.605, "c": 19.495, "beta": 96.88}, "sites": [["Pb", "8f", 0.1207, 0.1256, 0.4835], ["Pb", "8f", 0.1243, 0.3761, 0.9912], ["Pb", "8f", 0.1994, 0.1229, 0.1552], ["Pb", "8f", 0.2323, 0.3737, 0.6573], ["Si", "8f", 0.0234, 0.1595, 0.8305], ["Si", "8f", 0.0234, 0.4106, 0.3306], ["O", "4e", 0, 0.343, 0.25], ["O", "4e", 0, 0.9079, 0.25], ["O", "8f", 0.0311, 0.3746, 0.8284], ["O", "8f", 0.0792, 0.3558, 0.1281], ["O", "8f", 0.0795, 0.1059, 0.6286], ["O", "8f", 0.1389, 0.0868, 0.8687], ["O", "8f", 0.1392, 0.3387, 0.3688], ["O", "8f", 0.2031, 0.376, 0.543], ["O", "8f", 0.2047, 0.1265, 0.0427]], "relaxed_in": "r²SCAN", "starting_structure": "a measured one from the Crystallography Open Database"}, "values": {"sites": {"Pb1": {"Vzz_1e21_V_per_m2": -38.4, "asymmetry": 0.52}, "Pb2": {"Vzz_1e21_V_per_m2": -37.5, "asymmetry": 0.89}, "Pb3": {"Vzz_1e21_V_per_m2": -42.9, "asymmetry": 0.21}, "Pb4": {"Vzz_1e21_V_per_m2": -43.8, "asymmetry": 0.09}, "Si1": {"Vzz_1e21_V_per_m2": 2.71, "asymmetry": 0.89}, "Si2": {"Vzz_1e21_V_per_m2": 2.6, "asymmetry": 0.86}, "O1": {"Vzz_1e21_V_per_m2": 8.88, "asymmetry": 0.08, "Vzz_axis": "at 18° to its shortest bond (to Si)", "isotope": "17O", "quadrupole_coupling_size_MHz": 5.49, "highest_NQR_line_MHz": 1.65}, "O2": {"Vzz_1e21_V_per_m2": 8.78, "asymmetry": 0.11, "Vzz_axis": "at 18° to its shortest bond (to Si)", "isotope": "17O", "quadrupole_coupling_size_MHz": 5.43, "highest_NQR_line_MHz": 1.63}, "O3": {"Vzz_1e21_V_per_m2": 9.28, "asymmetry": 0.05, "Vzz_axis": "along b (towards a neighbouring Si)", "isotope": "17O", "quadrupole_coupling_size_MHz": 5.74, "highest_NQR_line_MHz": 1.72}, "O4": {"Vzz_1e21_V_per_m2": 4.5, "asymmetry": 0.61, "Vzz_axis": "towards a neighbouring Si", "isotope": "17O", "quadrupole_coupling_size_MHz": 2.79, "highest_NQR_line_MHz": 0.786}, "O5": {"Vzz_1e21_V_per_m2": 4.59, "asymmetry": 0.56, "Vzz_axis": "at 17° to its shortest bond (to Si)", "isotope": "17O", "quadrupole_coupling_size_MHz": 2.84, "highest_NQR_line_MHz": 0.808}, "O6": {"Vzz_1e21_V_per_m2": 4.58, "asymmetry": 0.29, "Vzz_axis": "at 13° to its shortest bond (to Si)", "isotope": "17O", "quadrupole_coupling_size_MHz": 2.83, "highest_NQR_line_MHz": 0.836}, "O7": {"Vzz_1e21_V_per_m2": 4.58, "asymmetry": 0.28, "Vzz_axis": "at 13° to its shortest bond (to Si)", "isotope": "17O", "quadrupole_coupling_size_MHz": 2.84, "highest_NQR_line_MHz": 0.838}, "O8": {"Vzz_1e21_V_per_m2": 1.55, "asymmetry": 0.64, "Vzz_axis": "at 18° to its shortest bond (to Pb)", "isotope": "17O", "quadrupole_coupling_size_MHz": 0.96, "highest_NQR_line_MHz": 0.27}, "O9": {"Vzz_1e21_V_per_m2": 1.5, "asymmetry": 0.83, "Vzz_axis": "towards a neighbouring Pb", "isotope": "17O", "quadrupole_coupling_size_MHz": 0.927, "highest_NQR_line_MHz": 0.252}}}, "ground_state": {"method": "r²SCAN", "program": "dft", "energy_above_hull_meV_per_atom": 0, "magnetic_order": "none"}, "notes_on_the_results": {"notes": ["By Löwdin's projections, O1's p orbital along the axis of Vzz holds 1.58 electrons, and the two across it 1.81 each on average; O2's p orbital along the axis of Vzz holds 1.59 electrons, and the two across it 1.81 each on average; O3's p orbital along the axis of Vzz holds 1.59 electrons, and the two across it 1.82 each on average. These counts move charge from anions to cations, so they compare only between sites with like neighbours, and to about 0.03 electron. In our tests such counts followed large changes of a gradient, but not always those of about 10%.", "Where the asymmetry is near 1, Vzz's sign and axis say little.", "The remaining notes are on the crystal's structure and ground state.", "The crystal's relaxation began in space group C2 with 56 atoms in the primitive cell, and ended within 0.03 Å of the higher symmetry of space group C2/c.", "The ground state's band edges weren't searched for again with spin–orbit coupling, so its gap with that may be too wide."]}, "run_times": {"this_property": ["r²SCAN single point with electric field gradients (56 atoms, 42 k-points): 82 s on 16 vCPUs (Intel Xeon).", "r²SCAN single point (56 atoms, 42 k-points): 99 s on 16 vCPUs (Intel Xeon).", "Together these used 48 vCPU-minutes."]}}